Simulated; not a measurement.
{"formula": "SmGdV2O8", "space_group": "I-4m2", "property": "electric field gradients and quadrupole couplings", "method": {"name": "r²SCAN", "program": "our DFT code", "known_error": "In our tests on 74 crystals, none a known magnet or with a U, 83 quadrupole couplings lay typically 10% from the measured ones, but small ones can be far off, and in four salts with nearly degenerate d orbitals Fe's Mössbauer splittings were mostly 1.6 to 3 times too large."}, "notes": ["The gradients are for atoms at rest. Vzz is the tensor's principal value of largest size. A coupling is the size of eQVzz/h, for the isotope's tabulated quadrupole moment Q (Stone, IAEA, INDC(NDS)-0833, 2021). A site's number counts its element's sites in the structure's order.", "Spin–orbit coupling is left out, which can move the gradients at and beside Gd. In our tests it moved some heavy elements' by next to nothing, and Bi's in Bi₂Se₃ by over half.", "The gradient at Gd is less sure than the known error says: in our tests on three metals, Gd's was 0.4 to 1.6 times the measured one.", "The gradients are those of the magnetic state, whose order, uneven filling of the orbitals or slight distortion can give a site a gradient or an asymmetry that the structure's symmetry forbids. Where it makes a site's atoms differ, the largest is given. An NQR line leaves out the hyperfine field of that order, which would split it.", "Any hyperfine field from the 4f moments of Sm is left out.", "The remaining notes are on the crystal's structure and ground state.", "Sm is calculated as trivalent, with its 4f electrons held in the core, so their moment and levels are left out. Its PAW file is pslibrary's, regenerated with an added f projector that was set by agreement with VASP.", "Sm's empty 4f level may really lie below the conduction band, and narrow the gap.", "The gap in r²SCAN is usually too narrow, unless a real 4f level lies inside it.", "r²SCAN can choose the wrong magnetic order, or give one to a crystal that really has none."], "caution": "The crystal's structure or ground state is in some doubt; see the notes after the results.", "values": {"sites": {"Sm": {"Vzz_1e21_V_per_m2": null}, "Gd": {"Vzz_1e21_V_per_m2": 4.83, "asymmetry": 0.0, "isotope": "155Gd", "quadrupole_coupling_size_MHz": 148, "highest_NQR_line_MHz": 74.2}, "V1": {"Vzz_1e21_V_per_m2": -3.86, "asymmetry": 0.0, "Vzz_axis": "along c", "isotope": "51V", "quadrupole_coupling_size_MHz": 4.86, "highest_NQR_line_MHz": 1.04}, "V2": {"Vzz_1e21_V_per_m2": -4.4, "asymmetry": 0.0, "Vzz_axis": "along c", "isotope": "51V", "quadrupole_coupling_size_MHz": 5.54, "highest_NQR_line_MHz": 1.19}, "O1": {"Vzz_1e21_V_per_m2": 1.99, "asymmetry": 0.67, "isotope": "17O", "quadrupole_coupling_size_MHz": 1.23, "highest_NQR_line_MHz": 0.343}, "O2": {"Vzz_1e21_V_per_m2": 1.92, "asymmetry": 0.67, "isotope": "17O", "quadrupole_coupling_size_MHz": 1.19, "highest_NQR_line_MHz": 0.332}}}, "structure": {"cell": {"a": 7.243, "c": 6.354}, "sites": [["Sm", "2a", 0, 0, 0], ["Gd", "2c", 0, 0.5, 0.25], ["V", "2b", 0, 0, 0.5], ["V", "2d", 0, 0.5, 0.75], ["O", "8i", 0.1824, 0, 0.6706], ["O", "8i", 0.319, 0, 0.0779]], "relaxed_in": "r²SCAN", "starting_structure": "a guess, made by putting other elements into another crystal's structure, and relaxing or resizing it with learned potentials"}, "ground_state": {"method": "r²SCAN", "program": "our DFT code", "energy_above_hull_meV_per_atom": 0, "magnetic_order_without_the_4f_moments_of_Sm": "ferromagnetic", "kind_of_order_is_decided_in_this_method": false}, "notes_on_the_results": {"notes": ["In 10²¹ V/m², Vzz comes out as +5.34 (asymmetry 0.00) at Sm. That isn't given as a value, since the 4f electrons are frozen as a round shell, which leaves out their own gradient.", "By Löwdin's projections, V1's d orbitals hold 3.27 electrons, and dxy + dx²−y² − (dxz + dyz)/2 − dz² is −0.02, with z along the axis of Vzz; V2's d orbitals hold 3.27 electrons, and dxy + dx²−y² − (dxz + dyz)/2 − dz² is −0.02, with z along the axis of Vzz. These counts move charge from anions to cations, so they compare only between sites with like neighbours, and to about 0.03 electron. A positive imbalance makes Vzz more positive, but uneven p orbitals, which aren't counted, often outweigh it.", "The remaining notes are on the crystal's structure and ground state.", "The magnetic order is undecided, since the lowest states are too close to rank with confidence."]}, "run_times": {"this_property": ["Our DFT code, r²SCAN single point with electric field gradients (12 atoms, 256 k-points, spin-polarised): 31 s on 4 vCPUs (AMD EPYC).", "Our DFT code, r²SCAN single point (12 atoms, 256 k-points, spin-polarised): 34 s on 4 vCPUs (AMD EPYC).", "Together these used 4.3 vCPU-minutes."]}}